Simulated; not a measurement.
{"formula": "ZnS", "space_group": "F-43m", "property": "the electronic and static permittivities, Born charges and optical vibrations at Γ", "method": {"name": "the dielectric response, starting from the crystal as relaxed in r²SCAN+rVV10", "program": "our DFT code", "run_in": "r²SCAN+rVV10", "as_run": ["Our DFT code calculated the response to a field by perturbation theory in r²SCAN, and the vibrations at Γ from displacements in r²SCAN+rVV10, for the relaxed crystal."], "by_quantity": ["birefringence: r²SCAN, of the electrons alone, at long wavelengths; in size", "electronic permittivity: r²SCAN", "refractive index: r²SCAN, of the electrons alone, at long wavelengths"], "in_general": "Perturbation theory gives the electronic permittivity and, except in most magnets, the Born charges. Where it can't take the ground state's functional, another stands in. Harmonic vibrations give the ions' part. Against measurements, r²SCAN's electronic permittivity was typically 5% off (HSE06's 2%), at worst 31% high or 66% low, and the top frequency 3%. Across 120 crystals, r²SCAN's static permittivity was typically 4% off below 20, and 21% above. Our DFT code gives the electrons' response and force constants. A repeat uses VASP. Our own scripts take slopes where runs give only forces or Berry phases, impose symmetry and sum rules, find the modes, and apply Gonze and Lee's formulas."}, "notes": ["Our DFT code calculated the response to a field by perturbation theory in r²SCAN, and the vibrations at Γ from displacements in r²SCAN+rVV10, for the relaxed crystal."], "structure": {"cell": {"a": 5.369}, "sites": [["Zn", "4a", 0, 0, 0], ["S", "4c", 0.25, 0.25, 0.25]], "relaxed_in": "r²SCAN+rVV10", "starting_structure": "a measured one from the Crystallography Open Database"}, "values": {"electronic_permittivity": "5.43 (in r²SCAN)", "static_permittivity": 8.4, "refractive_index": "2.331 (in r²SCAN)", "birefringence": "0 (in r²SCAN)", "lowest_optical_vibration_at_Γ_in_cm⁻¹": 279, "highest_vibration_at_Γ_without_the_longitudinal_shift_in_cm⁻¹": 279, "highest_vibration_at_Γ_with_the_longitudinal_shift_in_cm⁻¹": 347}, "notes_on_the_results": {"notes": ["Electronic permittivity ε∞, with the ions held: 5.43. Well below the gap and above the vibrations, the mean gives a refractive index of 2.331.", "Born charges in e, as means over directions: Zn +1.97, S −1.97.", "Static permittivity, with the ions free and the cell held: 8.39. The ions' part comes from the vibration at 279 cm⁻¹, whose kinetic energy is 67% S and 33% Zn.", "Optical vibrations at Γ, without the longitudinal shift, in cm⁻¹: 279* (×3). Those marked * are infrared-active. With the field that a long polar wave brings, the highest frequency in any direction is 347 cm⁻¹."]}, "run_times": {"this_calculation": ["Our DFT code, r²SCAN+rVV10 finite-difference Γ-point phonons with their ground state (2 atoms, 7×7×7 k-mesh): 13 s on 4 vCPUs (Intel Xeon).", "Our DFT code, r²SCAN DFPT permittivity and Born charges with their ground state (2 atoms, 7×7×7 k-mesh, 8×8×8 k-mesh for the field's response in a reduced basis): 45 s on 4 vCPUs (Intel Xeon).", "Together these used 3.9 vCPU-minutes."]}}